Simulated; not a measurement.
{"formula": "Pd5AuAs2", "space_group": "Immm", "property": "plasma frequency and Fermi velocity", "method": {"name": "r²SCAN", "program": "The DFT code and BoltzTraP2 26.3.1", "known_error": "In our tests on 28 metals, its plasma frequencies missed the measured ones by 13% in the median and were mostly too high, most of all in the magnets Fe and FeSn, at 1.7 and 2.6 times the measured."}, "notes": ["BoltzTraP2 interpolated the bands from 638 irreducible k-points. The sums over the Fermi surface are at 300 K, without spin–orbit coupling. The plasma frequency is Drude's, unscreened. All electrons are taken to have one mean free path λ, which isn't calculated. Correlations that make electrons heavier are left out."], "caution": "The crystal's structure or ground state is in some doubt; see the notes after the results.", "structure": {"cell": {"a": 3.668, "b": 5.991, "c": 12.011}, "sites": [["Pd", "2a", 0, 0, 0], ["Pd", "8l", 0, 0.2495, 0.368], ["Au", "2d", 0.5, 0, 0.5], ["As", "4i", 0, 0, 0.205]], "relaxed_in": "r²SCAN", "starting_structure": "a calculated one from the Alexandria database"}, "values": {"plasma_frequency_eV": 4.21, "rms_fermi_velocity_1e5_m_per_s": 5.26, "resistivity_times_mean_free_path_1e-16_ohm_m2": 15.2, "lowest_plasma_frequency_eV": 3.74, "highest_plasma_frequency_eV": 5.0, "resistivity_times_mean_free_path_along_best_axis_1e-16_ohm_m2": 11.3, "resistivity_times_mean_free_path_along_worst_axis_1e-16_ohm_m2": 19.2}, "ground_state": {"method": "r²SCAN", "program": "dft", "energy_above_hull_meV_per_atom": 42, "magnetic_order": "none"}, "notes_on_the_results": {"notes": ["The plasma frequency is 5.00 eV along a, 3.78 along b and 3.74 along c, with a root mean square of 4.21. On their own k-mesh, these sums have 0.40 states per eV and atom at the Fermi level.", "The resistivity times λ is 11.3 × 10⁻¹⁶ Ω m² along a, 17.4 along b and 19.2 along c, with a harmonic mean of 15.2.", "The remaining notes are on the crystal's structure and ground state.", "The crystal's relaxation moved far from the starting structure."]}, "run_times": {"this_property": ["r²SCAN single point with band energies (8 atoms, 432 k-points, bands at 112 k-points): 27 s on 4 vCPUs (AMD EPYC).", "r²SCAN single point with band energies, 4 runs (8 atoms, 432 k-points): from 14 s (bands at 249 k-points) to 16 s (bands at 320 k-points) on 16 vCPUs (AMD EPYC), summing to 62 s.", "BoltzTraP2, band interpolation and Boltzmann transport, 3 runs (8 atoms, 6 bands): from 5 s (112 irreducible k-points) to 8 s (638 irreducible k-points) on 4 vCPUs (AMD EPYC), summing to 19 s.", "Together these used 20 vCPU-minutes."]}}